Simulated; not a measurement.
{"formula": "PtCu2Au3", "space_group": "C2/m", "property": "electric field gradients and quadrupole couplings", "method": {"name": "r²SCAN", "program": "dft", "known_error": "These runs use's own PAW data, which differ from the ground state's."}, "notes": ["The gradients are for atoms at rest. Vzz is the tensor's principal value of largest size. A coupling is the size of eQVzz/h, for the isotope's tabulated quadrupole moment Q (Stone, IAEA, INDC(NDS)-0833, 2021). A site's number counts its element's sites in the structure's order.", "Spin–orbit coupling is left out, which can move the gradients at and beside Pt and Au. In our tests it moved some heavy elements' by next to nothing, and Bi's in Bi₂Se₃ by over half.", "At Pt, Cu1 and Cu2, a coarser mesh of k-points may change the gradient by up to a quarter, or by 0.04 × 10²¹ V/m² where it is small.", "We haven't compared a gradient at Pt with measurement, so the known error doesn't cover it."], "caution": "Some of these results are doubtful; see the notes after them.", "values": {"sites": {"Pt": {"Vzz_1e21_V_per_m2": -5.93, "asymmetry": 0.57}, "Cu1": {"Vzz_1e21_V_per_m2": 1.26, "asymmetry": 0.68, "isotope": "63Cu", "quadrupole_coupling_size_MHz": 6.7, "highest_NQR_line_MHz": 3.6}, "Cu2": {"Vzz_1e21_V_per_m2": 1.34, "asymmetry": 0.83, "isotope": "63Cu", "quadrupole_coupling_size_MHz": 7.15, "highest_NQR_line_MHz": 3.96}, "Au1": {"Vzz_1e21_V_per_m2": -4.66, "asymmetry": 0.99, "isotope": "197Au", "quadrupole_coupling_size_MHz": 61.6, "highest_NQR_line_MHz": 35.5}, "Au2": {"Vzz_1e21_V_per_m2": 5.0, "asymmetry": 0.84, "Vzz_axis": "at 55° to its shortest bond (to Cu)", "isotope": "197Au", "quadrupole_coupling_size_MHz": 66.1, "highest_NQR_line_MHz": 36.8}, "Au3": {"Vzz_1e21_V_per_m2": -8.1, "asymmetry": 0.4, "Vzz_axis": "at 72° to its shortest bond (to Cu)", "isotope": "197Au", "quadrupole_coupling_size_MHz": 107, "highest_NQR_line_MHz": 55.0}}}, "structure": {"cell": {"a": 12.092, "b": 3.982, "c": 8.548, "beta": 117.19}, "sites": [["Pt", "4i", 0.1235, 0, 0.1005], ["Cu", "4i", 0.2221, 0, 0.8911], ["Cu", "4i", 0.4578, 0, 0.114], ["Au", "4i", 0.0313, 0, 0.3511], ["Au", "4i", 0.2963, 0, 0.6372], ["Au", "4i", 0.3711, 0, 0.3553]], "relaxed_in": "r²SCAN", "starting_structure": "a calculated one from the Alexandria database"}, "ground_state": {"method": "r²SCAN", "program": "dft", "energy_above_hull_meV_per_atom": 38, "magnetic_order": "none"}, "notes_on_the_results": {"notes": ["By Löwdin's projections in the DFT code, Au1's d orbitals hold 9.76 electrons, and dxy + dx²−y² − (dxz + dyz)/2 − dz² is +0.01, with z along the axis of Vzz; Au2's d orbitals hold 9.75 electrons, and dxy + dx²−y² − (dxz + dyz)/2 − dz² is −0.01, with z along the axis of Vzz; Au3's d orbitals hold 9.76 electrons, and dxy + dx²−y² − (dxz + dyz)/2 − dz² is +0.02, with z along the axis of Vzz. These counts move charge from anions to cations, so they compare only between sites with like neighbours, and to about 0.03 electron. A positive imbalance makes Vzz more positive, but uneven p orbitals, which aren't counted, often outweigh it.", "The gradient at Pt is what is left of large parts that cancel.", "The gradient at Au1, Au2 and Au3 is less sure than the known error says. Those of linear gold(I) were 11 to 38% too small, and those of square-planar gold(III) up to 1.9 mm/s off, most of all where the measured one is near zero.", "Where the asymmetry is near 1, Vzz's sign and axis say little.", "The remaining notes are on the crystal's structure and ground state.", "The crystal's relaxation moved far from the starting structure.", "The crystal's relaxation began in space group P-1 with 12 atoms in the primitive cell, and ended within 0.03 Å of the higher symmetry of space group C2/m."]}, "run_times": {"this_property": ["r²SCAN single point with electric field gradients (12 atoms, 1,040 k-points): 2.8 min on 16 vCPUs (Intel Xeon).", "r²SCAN single point with electric field gradients on a coarser k-mesh as a check (12 atoms, 528 k-points): 37 s on 16 vCPUs (Intel Xeon).", "r²SCAN single point (12 atoms, 528 k-points): 77 s on 16 vCPUs (Intel Xeon).", "Together these used 75 vCPU-minutes."]}}